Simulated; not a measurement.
{"material": "amorphous La₅₅Zr₃₇Y₈ oxynitride with 39% N", "family": "amorphous high-κ oxides", "design": {"base": "La", "second": "Y", "second_percent": 8, "third": "Zr", "third_percent": 37, "fourth": null, "fourth_percent": 0, "nitrogen": 39}, "nominal_atomic_percent": {"La": 22.82, "N": 22.82, "O": 35.69, "Y": 3.32, "Zr": 15.35}, "method": "One cell of this glass, which learned potentials quenched from the melt and DFT then relaxed. One cell's values scatter about the glass's. Springs kept the hot anions from pairing. So fast a quench leaves more disorder than a real glass has, and the composition may really crystallise or unmix. VASP then calculated the cells in r²SCAN+rVV10 at one k-point, without spin. A cell counts as relaxed if no force is over 0.15 eV/Å. A learned potential proposes how the ions follow a strain or a field, and directions in which it slides are pinned. That can leave one cell's modulus a fifth too high. The moduli are Voigt's averages, an upper bound. Neighbours are counted within 1.32 times the cation's usual distance to its three nearest anions, and their means are over the cations. The mean bond length averages each kind of bond's median. The formation energy is from the elements' crystals and molecules, whose runs had their own cutoff and k-meshes, with no correction. The electrons' responses are plain r²SCAN's. The spectrum is of independent electrons on a finer mesh, with the empty bands raised by HSE06's shift. Tauc's line is fitted where α is 30,000 to 200,000 per cm, and no gap is given where it ends well below the cells' lowest transitions. The index is at 633 nm, from ε∞ in a finite field, with that spectrum's dispersion.", "check_against_measurements": {"summary": "Against measurements on dense films and bulk glasses of oxides and oxynitrides, this method's mean error, and its root-mean-square error in a change, were: density 1% low and 5% (45 cases); Young's modulus 18% low and 21% (29 cases); index 1% high and 3% (34 cases); dielectric constant κ 3% low and 37% (76 cases); Tauc gap 13% low and 23% (31 cases, and 1 with no value). Over amorphous materials of all sorts, they were 1% high and 2% for 50 bond lengths, and 1% high and 13% for 53 coordination numbers. No formation energy or thermal conductivity was compared.", "properties": {"density": {"bar": "met", "least_change_taken_as_resolved": "12%"}, "Young's modulus": {"bar": "missed, with an error in a change of 21% (23% among films), against a bar of 11% and 64% for predicting no change", "least_change_taken_as_resolved": "26%"}, "refractive index": {"bar": "missed, with an error in a change of 4.1% among films, against a bar of 3.5% and 19% for predicting no change", "least_change_taken_as_resolved": "7%"}, "dielectric constant κ": {"bar": "missed, with an error in a change of 37% (45% among films), against a bar of 15% and 90% for predicting no change", "least_change_taken_as_resolved": "57%"}, "Tauc gap": {"bar": "missed, with an error in a change of 23%, against a bar of 9% and 39% for predicting no change", "least_change_taken_as_resolved": "26%"}, "mean bond length": {"bar": "missed, with an error in a change of 2.7% among films, against a bar of 2% and 22% for predicting no change", "least_change_taken_as_resolved": "4%"}, "mean coordination number": {"bar": "missed, with an error in a change of 13% (15% among films), against a bar of 10% and 69% for predicting no change", "least_change_taken_as_resolved": "17%"}}}, "known_limit": "In the comparison with measurements, five of nine films with much La or Zr had a calculated κ of 1.6 to 1.8 times the measured one, though two of LaLuO₃ had a third too little. So a rise in κ that comes from adding either may not be real.", "atoms_in_the_cell": {"La": 23, "N": 23, "O": 35, "Y": 2, "Zr": 16}, "density_g_per_cm3": 5.833, "youngs_modulus_gpa": 96.635, "mean_coordination": 5.878, "mean_bond_length_angstrom": 2.363, "formation_energy_ev_per_atom": -2.791, "bulk_modulus_gpa": 97.044, "shear_modulus_gpa": 36.219, "failures": [], "structure_from_the_learned_potential": {"cubic_cell_side_angstrom": 11.774, "positions_angstrom": {"La": [[2.182, 0.213, 8.466], [11.36, 2.628, 9.145], [4.926, 3.65, 1.551], [5.301, 8.402, 6.284], [4.737, 1.536, 10.376], [10.547, 8.396, 5.903], [5.46, 6.481, 9.169], [10.438, 10.84, 2.754], [2.096, 1.171, 1.511], [6.876, 0.38, 1.457], [0.776, 8.388, 11.681], [9.195, 11.544, 10.326], [11.103, 1.08, 5.686], [1.959, 10.519, 5.041], [1.933, 7.337, 8.401], [10.946, 4.86, 5.739], [4.259, 7.08, 0.635], [2.618, 4.383, 10.425], [2.273, 6.967, 4.826], [7.515, 4.0, 10.773], [5.159, 5.859, 4.027], [2.291, 3.609, 6.778], [9.04, 7.656, 9.075]], "N": [[10.982, 8.877, 1.638], [0.56, 6.094, 1.236], [0.535, 8.407, 4.328], [9.742, 6.517, 4.02], [6.196, 3.005, 8.903], [11.755, 2.892, 6.867], [2.932, 2.796, 3.075], [6.536, 10.315, 5.58], [7.875, 3.798, 6.642], [3.292, 2.8, 0.209], [5.477, 11.197, 11.352], [3.073, 9.273, 0.938], [9.223, 4.581, 1.387], [7.289, 11.684, 8.358], [4.132, 8.352, 3.947], [10.013, 7.056, 11.258], [4.384, 11.038, 8.751], [3.535, 11.674, 3.365], [7.01, 7.387, 4.551], [0.705, 5.335, 3.934], [5.915, 1.985, 6.107], [0.49, 10.889, 6.859], [5.949, 5.973, 6.686]], "O": [[6.174, 5.934, 1.922], [6.242, 10.146, 2.486], [5.896, 1.993, 3.166], [4.867, 8.542, 10.354], [3.818, 4.788, 8.261], [8.974, 2.318, 9.573], [1.66, 9.635, 9.588], [3.356, 5.616, 2.378], [1.278, 5.767, 6.738], [4.182, 3.972, 5.391], [7.566, 5.957, 9.677], [8.147, 8.102, 2.03], [6.698, 8.528, 8.233], [7.992, 9.423, 10.538], [11.286, 0.283, 9.364], [8.989, 10.925, 0.842], [2.095, 2.522, 8.926], [7.361, 4.68, 4.041], [8.966, 1.402, 2.501], [11.526, 8.037, 8.146], [2.945, 8.401, 6.664], [10.042, 3.077, 4.405], [3.131, 0.845, 6.144], [2.623, 0.218, 10.962], [8.778, 0.96, 6.148], [6.391, 2.318, 0.177], [9.569, 9.816, 7.746], [0.098, 4.488, 10.373], [0.412, 0.139, 3.737], [4.994, 5.201, 11.159], [9.392, 6.559, 6.929], [9.184, 10.007, 4.659], [10.638, 9.655, 10.53], [2.497, 6.805, 10.676], [0.202, 2.954, 1.676]], "Y": [[7.612, 2.505, 4.692], [5.198, 0.074, 6.823]], "Zr": [[9.261, 8.761, 0.437], [8.184, 10.86, 6.659], [7.821, 5.771, 5.897], [4.216, 9.881, 2.628], [10.108, 3.023, 2.435], [4.141, 1.742, 4.303], [7.725, 2.074, 7.922], [8.182, 6.075, 2.658], [10.842, 5.355, 0.11], [1.612, 4.488, 2.414], [3.633, 10.244, 10.95], [11.582, 10.039, 8.647], [7.408, 9.17, 3.847], [6.215, 10.063, 9.559], [5.558, 3.907, 7.044], [11.388, 7.116, 2.929]]}}, "structure_relaxed_by_dft": {"cubic_cell_side_angstrom": 11.761, "positions_angstrom": {"La": [[2.179, 0.206, 8.414], [11.341, 2.627, 9.113], [4.901, 3.643, 1.587], [5.326, 8.398, 6.297], [4.685, 1.536, 10.404], [10.569, 8.386, 5.911], [5.419, 6.471, 9.137], [10.41, 10.846, 2.751], [2.088, 1.126, 1.572], [6.871, 0.409, 1.475], [0.772, 8.352, 11.663], [9.17, 11.533, 10.263], [11.123, 1.091, 5.638], [1.956, 10.458, 4.984], [1.918, 7.293, 8.397], [10.941, 4.859, 5.732], [4.271, 7.076, 0.628], [2.618, 4.371, 10.438], [2.301, 6.902, 4.845], [7.452, 4.042, 10.804], [5.184, 5.879, 3.993], [2.3, 3.609, 6.79], [9.003, 7.65, 9.064]], "N": [[10.985, 8.883, 1.653], [0.55, 6.076, 1.217], [0.597, 8.364, 4.364], [9.78, 6.549, 3.984], [6.135, 3.013, 8.877], [0.003, 2.871, 6.846], [2.893, 2.773, 3.106], [6.548, 10.318, 5.567], [7.837, 3.804, 6.639], [3.278, 2.8, 0.257], [5.44, 11.19, 11.347], [3.057, 9.262, 0.929], [9.198, 4.562, 1.373], [7.255, 11.682, 8.345], [4.134, 8.349, 3.924], [9.956, 7.047, 11.269], [4.36, 10.969, 8.71], [3.547, 11.664, 3.347], [7.033, 7.402, 4.566], [0.731, 5.311, 3.929], [5.918, 1.987, 6.095], [0.498, 10.832, 6.817], [5.916, 5.976, 6.633]], "O": [[6.205, 5.963, 1.912], [6.251, 10.154, 2.475], [5.886, 2.005, 3.181], [4.859, 8.522, 10.346], [3.734, 4.886, 8.258], [8.945, 2.31, 9.587], [1.658, 9.613, 9.576], [3.35, 5.585, 2.331], [1.22, 5.755, 6.741], [4.174, 3.974, 5.362], [7.532, 5.92, 9.589], [8.172, 8.133, 2.039], [6.702, 8.515, 8.242], [7.973, 9.421, 10.538], [11.258, 0.29, 9.294], [9.0, 10.978, 0.812], [2.11, 2.519, 8.926], [7.392, 4.699, 4.029], [8.912, 1.391, 2.599], [11.487, 8.009, 8.198], [2.994, 8.3, 6.679], [10.041, 3.096, 4.405], [3.155, 0.863, 6.15], [2.597, 0.211, 10.949], [8.797, 0.983, 6.15], [6.348, 2.315, 0.189], [9.556, 9.833, 7.78], [0.081, 4.475, 10.354], [0.442, 0.122, 3.674], [5.041, 5.155, 11.135], [9.388, 6.559, 6.91], [9.202, 9.998, 4.694], [10.647, 9.648, 10.54], [2.535, 6.779, 10.675], [0.175, 2.912, 1.672]], "Y": [[7.63, 2.498, 4.681], [5.23, 0.068, 6.824]], "Zr": [[9.253, 8.787, 0.424], [8.205, 10.868, 6.654], [7.809, 5.772, 5.895], [4.237, 9.873, 2.597], [10.079, 3.008, 2.437], [4.14, 1.737, 4.321], [7.696, 2.093, 7.936], [8.201, 6.088, 2.636], [10.806, 5.342, 0.106], [1.606, 4.449, 2.401], [3.59, 10.225, 10.924], [11.569, 10.018, 8.645], [7.416, 9.189, 3.856], [6.177, 10.048, 9.565], [5.553, 3.903, 7.019], [11.427, 7.132, 2.93]]}}, "run_times": ["melt and quench on the learned potential PET-MAD-S 1.6 (with VASP's single points, to correct its pressure), 6 runs (99 to 101 atoms): 10,000 to 10,566 s each on 4 vCPUs (AMD EPYC).", "r²SCAN+rVV10 relaxation in VASP, 6 runs (99 to 101 atoms): 1,313 to 5,251 s each on 16 vCPUs (AMD EPYC, Intel Xeon).", "r²SCAN response to a field in VASP, 4 runs (99 to 101 atoms): 3,987 to 9,285 s each on 16 vCPUs (AMD EPYC).", "r²SCAN response to a field in VASP (again, by damped steps, as the Born charges had missed their sum rule) (101 atoms): 6,909 s on 16 vCPUs (AMD EPYC).", "r²SCAN+rVV10 force constants in VASP, 4 runs (99 to 101 atoms): 1,047 to 2,132 s each on 16 vCPUs (AMD EPYC, Intel Xeon).", "r²SCAN+rVV10 elastic constants in VASP, 6 runs (99 to 101 atoms): 2,156 to 3,685 s each on 16 vCPUs (AMD EPYC, Intel Xeon).", "HSE06 levels in VASP, 4 runs (99 to 101 atoms): 425 to 1,108 s each on 16 vCPUs (AMD EPYC, Intel Xeon).", "r²SCAN optical spectrum in VASP, 4 runs (99 to 101 atoms): 1,046 to 2,014 s each on 16 vCPUs (AMD EPYC, Intel Xeon)."]}